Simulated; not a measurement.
{"formula": "YMg4In2", "space_group": "P4_2/mnm", "property": "electric field gradients and quadrupole couplings", "method": {"name": "r²SCAN", "program": "dft", "known_error": "In our tests on 74 crystals, 83 quadrupole couplings of various elements lay typically 10% from the measured ones, and within 25% four times in five, though small ones can be far off."}, "notes": ["The gradients are for atoms at rest. Vzz is the tensor's principal value of largest size. A coupling is the size of eQVzz/h, for the isotope's tabulated quadrupole moment Q (Stone, IAEA, INDC(NDS)-0833, 2021).", "Spin–orbit coupling is left out, which can move the gradients at and beside In. In our tests it moved some heavy elements' by next to nothing, and Bi's in Bi₂Se₃ by over half."], "caution": "Some of these results are doubtful; see the notes after them.", "values": {"sites": {"Y": {"Vzz_1e21_V_per_m2": -1.66, "asymmetry": 0.88}, "Mg": {"Vzz_1e21_V_per_m2": 0.68, "asymmetry": 0.61, "isotope": "25Mg", "quadrupole_coupling_size_MHz": 3.26, "highest_NQR_line_MHz": 0.921}, "In": {"Vzz_1e21_V_per_m2": 7.43, "asymmetry": 0.61, "Vzz_axis": "at right angles to c", "isotope": "115In", "quadrupole_coupling_size_MHz": 139, "highest_NQR_line_MHz": 22.4}}}, "structure": {"cell": {"a": 8.52, "c": 4.639}, "sites": [["Y", "2a", 0, 0, 0], ["Mg", "8i", 0.1514, 0.602, 0], ["In", "4f", 0.2987, 0.2987, 0]], "relaxed_in": "r²SCAN", "starting_structure": "a guess, made by putting other elements into a known structure and scaling its cell"}, "ground_state": {"method": "r²SCAN", "program": "dft", "energy_above_hull_meV_per_atom": 59, "magnetic_order": "none"}, "notes_on_the_results": {"notes": ["By Löwdin's projections, In's p orbital along the axis of Vzz holds 1.17 electrons, and the two across it 1.23 each on average. These counts move charge from anions to cations, so they compare only between sites with like neighbours, and to about 0.03 electron. In our tests an imbalance of under 0.2 electron followed the gradient poorly.", "At Y and Mg, a coarser mesh of k-points may change the gradient by up to a quarter, or by 0.04 × 10²¹ V/m² where it is small.", "Where the asymmetry is near 1, Vzz's sign and axis say little."]}, "run_times": {"this_property": ["r²SCAN single point with electric field gradients (14 atoms, 576 k-points): 15 s on 16 vCPUs (AMD EPYC).", "r²SCAN single point with electric field gradients (14 atoms, 252 k-points): 19 s on 4 vCPUs (AMD EPYC).", "r²SCAN single point (14 atoms, 252 k-points): 30 s on 4 vCPUs (AMD EPYC).", "Together these used 7.3 vCPU-minutes."]}}